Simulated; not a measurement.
{"formula": "Ba3Cr2WO9", "space_group": "P6_3/mmc", "property": "surface energy and band edges", "of": {"face": "(1 0 -1 0)", "termination": "2 O, with Ba2Cr2O2 at 0.77 Å beneath it as cut"}, "method": {"name": "r²SCAN+U (U = 1 eV on Cr and 3 eV on W) on a slab, with HSE06 for the band edges that are marked so", "program": "dft", "known_error": "Magnets with a gap are untested, and on ten faces of other crystals ionisation energies were on average 0.8 eV too low in r²SCAN and 0.4 eV off in HSE06, and up to 1.7 and 1.1 too low. No slab in those tests had a U."}, "notes": ["The slab was started in the crystal's magnetic order, and no other was tried at the face.", "The band edges are the crystal's own, and leave out the face's states in the gap.", "The moments are sizes, for each element's outermost atoms, however deep those lie. Each is within a sphere whose radius is about 0.4 of its atom's shortest bond, so a change in that bond at the face changes the value by that alone.", "The cut parts a slightly buckled plane of atoms, and a face that ends in the whole plane can have very different values.", "The cut breaks 29.9 Ba–O (2.76 to 3.05 Å) and 5.0 Cr–O (2.06 Å) bonds per nm², for the two new faces together.", "With a U, the d or f electrons at a face may have several states, and no other was sought.", "The slab is bare and stoichiometric. A learned potential (PET-OMat) chose its cut and starting positions, from which r²SCAN+U relaxed it, with its middle held. A reconstruction may have been missed.", "The values leave out spin–orbit coupling.", "The remaining notes are on the crystal's structure and ground state.", "In our tests on oxides, the gap in r²SCAN with a U missed measured ones by 0.5 eV on average, and was about as often too wide as too narrow.", "r²SCAN+U can choose the wrong magnetic order, or give one to a crystal that really has none."], "values": {"surface_energy_J_per_m2": 1.26, "ionisation_energy_eV": 4.33, "electron_affinity_eV": 2.06, "ionisation_energy_hse06_eV": 5.22, "electron_affinity_hse06_eV": 1.94, "gap_at_face_eV": 1.8, "filled_surface_states_above_valence_top_eV": 0.48, "tensile_surface_stress_averaged_over_directions_N_per_m": 0.0, "outer_atoms_move_out_from_slab_middle_A": {"O": -0.11}, "moment_within_spheres_of_topmost_atoms_μB": {"Cr": 2.22}, "their_moment_within_spheres_in_the_crystal_μB": {"Cr": 2.33}}, "structure": {"cell": {"a": 5.711, "c": 14.037}, "sites": [["Ba", "2b", 0, 0, 0.25], ["Ba", "4f", "1/3", "2/3", 0.1019], ["Cr", "4f", "1/3", "2/3", 0.66], ["W", "2a", 0, 0, 0], ["O", "6h", 0.5162, 0.0324, 0.25], ["O", "12k", 0.1603, 0.3206, 0.5782]], "relaxed_in": "r²SCAN+U (U = 1 eV on Cr and 3 eV on W)", "starting_structure": "a calculated one from the Materials Project", "slab": {"atoms": 180, "thickness_A": 29.7, "surface_cell": {"a": 5.71, "b": 14.04, "gamma": 90.0}}}, "ground_state": {"method": "r²SCAN+U", "program": "dft", "energy_above_hull_meV_per_atom": 0, "magnetic_order": "antiferromagnetic"}, "run_times": {"this_property": ["The learned potential PET-OMat, first guess at the structure, which DFT may not use (60 atoms): 11 s on 4 vCPUs (Intel Xeon).", "The learned potential PET-OMat, screening and relaxations of candidate slabs, 6 runs: from 10 s (at most 96 atoms) to 11 min (at most 200 atoms, 8 faces) on 16 vCPUs, summing to 19 min.", "r²SCAN+U relaxation in a fixed cell, 8 runs (spin-polarised, cell with vacuum): from 2.7 min (120 atoms, 4 k-points, 8 steps) to 6.5 min (180 atoms, 4 k-points, 7 steps) on 16 vCPUs (AMD EPYC), summing to 35 min.", "r²SCAN+U single point, 15 runs (spin-polarised): from 25 s (60 atoms, 24 k-points) to 10 min (180 atoms, 8 k-points, cell with vacuum) on 16 vCPUs, summing to 45 min.", "r²SCAN+U single point with band energies, 5 runs (spin-polarised): from 13 s (60 atoms, 18 k-points, bands at 1 k-point) to 37 min (180 atoms, 8 k-points, bands at 18 k-points, cell with vacuum) on 16 vCPUs, summing to 78 min.", "HSE06 single point with band energies (60 atoms, 8 k-points, bands at 4 k-points, spin-polarised): 4.5 min on 32 vCPUs (Intel Xeon).", "HSE06 single point, 4 runs (120 atoms, spin-polarised, cell with vacuum): from 7.9 min (2 k-points) to 24 min (3 k-points) on 16 vCPUs, summing to 59 min.", "Together these used 65 vCPU-hours.", "These runs were for 4 cuts of its faces together."]}}